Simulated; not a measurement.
{"formula": "Zr4GeP2", "space_group": "Cmcm", "property": "orbital make-up of the electronic states", "method": {"name": "r²SCAN, with Löwdin's projections of the states", "program": "our DFT code", "known_error": "In our tests on 61 crystals, our DFT code and VASP agreed within 0.05 eV on a centre and 1 point on a share nine times in ten, but another choice of orbitals often changes a share by 10 to 60% of itself, and typically moves a centre by 0.1 eV, or by 0.3 for an early metal's d and 0.7 for a metal's p."}, "notes": ["Our DFT code projects the states on free atoms' orbitals, made orthogonal by Löwdin's method, and our own script averages over energy, so counts and shares are approximate.", "A shell's centre is the mean energy of the middle 80% of its filled states, over all its element's atoms, and its marks are the means around their 10% and 90% points. Its count includes its share of the bonds, so a formally empty shell has one too.", "Energies are from the Fermi level, and states are counted down to −17 eV. A shell may have gaps between its marks, so its centre is a mean and needn't be a level. Weight in a distant band can pull a mark far out, and the centre too.", "Densities of states are of both spins, and are converged to about 5%, except beside narrow peaks and in dips. Those at the Fermi level are averaged over about 0.1 eV, so beside a steep edge they take in its tail.", "The rest of the states lies in shells that aren't named, such as most elements' outer s, or in no orbital, as between the atoms. Most metals' empty p shells aren't projected on, so their neighbours' counts and shares take in part of that weight."], "values": {"filled_shells": {"Zr 4d": {"electrons_per_atom": 3.1, "centre_eV": -2.5, "lower_mark_eV": null, "upper_mark_eV": -0.4}, "Ge 4s": {"electrons_per_atom": 1.4, "centre_eV": -8.87, "lower_mark_eV": -9.2, "upper_mark_eV": -7.4}, "Ge 4p": {"electrons_per_atom": 3.1, "centre_eV": -2.67, "lower_mark_eV": -4.3, "upper_mark_eV": -1.5}, "P 3p": {"electrons_per_atom": 3.7, "centre_eV": -4.1, "lower_mark_eV": -5.4, "upper_mark_eV": -2.7}}, "states_at_the_fermi_level_per_eV_per_atom": 0.32, "mean_states_per_eV_per_atom_in_ranges_from_the_fermi_level": {"−1.5 to 0 eV": 0.54, "−0.3 to 0 eV": 0.41, "0 to 0.3 eV": 0.45, "0 to 1.5 eV": 0.57}, "shares_at_the_fermi_level_percent": {"Zr 4d": 86, "P 3p": 5, "Ge 4p": 2, "the rest": 6}, "states_at_the_fermi_level_per_eV_per_atom_of_its_element": {"Zr 4d": 0.48, "Ge 4s": 0.004, "Ge 4p": 0.052, "P 3p": 0.053}}, "structure": {"cell": {"a": 3.738, "b": 12.006, "c": 12.41}, "sites": [["Zr", "4a", 0, 0, 0], ["Zr", "4c", 0, 0.4412, 0.25], ["Zr", "8f", 0, 0.2721, 0.6211], ["Ge", "4c", 0, 0.104, 0.25], ["P", "8f", 0, 0.3627, 0.0619]], "relaxed_in": "r²SCAN", "starting_structure": "a calculated one from the Alexandria database"}, "ground_state": {"method": "r²SCAN", "program": "our DFT code", "energy_above_hull_meV_per_atom": 62, "magnetic_order": "none"}, "notes_on_the_results": {"notes": ["Part of Zr 4d lies far down, among the s bands, which pull its lower mark down to −6.9 eV, so that isn't given as a value.", "Within 1.5 eV of the Fermi level the density of states, per eV and atom and averaged over about 0.1 eV, is highest (0.74) at +0.95 eV. Within 1.5 eV of the Fermi level it is lowest (0.31) at +0.05 eV."]}, "run_times": {"this_property": ["Our DFT code, r²SCAN single point with density of states (14 atoms, 300 k-points, 1,944-point k-mesh for the density of states): 60 s on 16 vCPUs (AMD EPYC)."]}}